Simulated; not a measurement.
{"material": "amorphous Si₀.₆Zr₀.₄O₁.₂₂N₀.₅₂ on 4H-SiC", "family": "amorphous insulators on GaN and silicon carbide", "design": {"channel": "4H-SiC", "host": "Si", "guest": "Zr", "share": 0.4, "nitrogen": 0.3}, "what": "one periodic stack of amorphous Si₀.₆Zr₀.₄O₁.₂₂N₀.₅₂ and 4H-SiC(0001), with two interfaces", "formula": "Zr16C120H24N24O56Si144", "method": "Quenched from the melt with the learned potential PET-MAD, and partly relaxed in r²SCAN with the channel's inner planes held. The barriers use this stack's line-up, HSE06 edges for the channel, and dielectric-dependent PBE0 edges for the vibrating glass. The channel is two mirrored halves, whose backs are capped with hydrogen and face each other across a gap.", "check_against_measurements": {"summary": "Barriers for holes were compared with 18 photoemission values from three groups, mostly of simple oxides on GaN. A change of insulator within one group's values was 0.63 eV off, against 1.03 eV for predicting no change, but among the metal oxides alone it was hardly better than predicting no change. Barriers for electrons failed the same check (1.6 eV off, no better than no change), and oxynitrides, the interface's own dipole and the other properties are unchecked.", "properties": {"barrier for holes": {"bar": "missed, with an error in a change of 0.63 eV, where 0.5 was allowed and predicting no change gives 1.03", "least_change_taken_as_resolved": "0.65 eV"}}, "failed": {"barrier for electrons": "an error in a change of 1.63 eV, against a bar of 0.50 and 1.60 for predicting no change"}}, "caveats": ["The hybrid's gaps of these glasses can miss those of real films by about 2 eV either way. Silica's is 9.9 eV against a measured 8.9 (Afanas'ev and Stesmans, 2000), and MgO's barriers on GaN are 2.3 eV for holes and 0.1 for electrons, against a measured 1.2 and 2.8 (Supardan and colleagues, 2019)."], "caution": "Some of these results are doubtful; see the notes after them.", "against_photoemission": "This very pair wasn't compared. In the check's SiO₂ on 4H-SiC, the insulator's conduction edge over the channel's valence edge is 0.13 eV above one group's measured value, and the barrier for holes is 0.88 eV above one group's measured value. Nitrogen moves the valence edge, and this design may miss by another amount.", "quench_ps": 13.8, "barriers_ev": {"electrons": 0.728, "holes": 1.442}, "r2scan_gap_at_one_k_point_ev": 2.406, "largest_force_left_ev_angstrom": 0.144, "structure_from_learned_potential": {"lattice_angstrom": [[9.228, 5.328, 0.0], [-9.228, 5.328, 0.0], [0.0, 0.0, 44.725]], "sites_fractional": [["Si", 0.9988, 0.5052, 0.613], ["Si", 0.16, 0.8318, 0.6138], ["Si", 0.0044, 0.0087, 0.6125], ["Si", 0.1627, 0.3382, 0.6145], ["Si", 0.3309, 0.6687, 0.6134], ["Si", 0.3299, 0.1648, 0.6133], ["Si", 0.5019, 0.5063, 0.6151], ["Si", 0.677, 0.8374, 0.6134], ["Si", 0.5035, 0.0024, 0.6144], ["Si", 0.6654, 0.3328, 0.6126], ["Si", 0.8308, 0.6665, 0.6112], ["Si", 0.8344, 0.1741, 0.6102], ["C", 0.1656, 0.6696, 0.599], ["C", 0.3323, 0.9979, 0.6001], ["C", 0.1691, 0.1742, 0.5989], ["C", 0.3327, 0.5021, 0.6004], ["C", 0.5033, 0.8346, 0.6007], ["C", 0.4979, 0.3352, 0.6006], ["C", 0.6662, 0.6676, 0.5982], ["C", 0.8365, 0.0058, 0.5986], ["C", 0.6641, 0.1676, 0.5978], ["C", 0.8315, 0.4997, 0.5981], ["C", 0.9979, 0.8362, 0.5983], ["C", 0.0018, 0.3408, 0.5983], ["Si", 0.1664, 0.6674, 0.5566], ["Si", 0.333, 0.9992, 0.5572], ["Si", 0.1673, 0.1685, 0.5567], ["Si", 0.3332, 0.5, 0.5573], ["Si", 0.5006, 0.8335, 0.5573], ["Si", 0.4993, 0.3338, 0.5573], ["Si", 0.6663, 0.6666, 0.5563], ["Si", 0.8338, 0.0004, 0.5564], ["Si", 0.6656, 0.1666, 0.5561], ["Si", 0.833, 0.4995, 0.5562], ["Si", 0.9997, 0.8339, 0.5564], ["Si", 0.0009, 0.3352, 0.5563], ["C", 0.1667, 0.5, 0.5425], ["C", 0.3333, 0.8333, 0.5425], ["C", 0.1667, 1.0, 0.5425], ["C", 0.3333, 0.3333, 0.5425], ["C", 0.5, 0.6667, 0.5425], ["C", 0.5, 0.1667, 0.5425], ["C", 0.6667, 0.5, 0.5425], ["C", 0.8333, 0.8333, 0.5425], ["C", 0.6667, 1.0, 0.5425], ["C", 0.8333, 0.3333, 0.5425], ["C", 0.0, 0.6667, 0.5425], ["C", 0.0, 0.1667, 0.5425], ["Si", 0.1667, 0.5, 0.5001], ["Si", 0.3333, 0.8333, 0.5001], ["Si", 0.1667, 1.0, 0.5001], ["Si", 0.3333, 0.3333, 0.5001], ["Si", 0.5, 0.6667, 0.5001], ["Si", 0.5, 0.1667, 0.5001], ["Si", 0.6667, 0.5, 0.5001], ["Si", 0.8333, 0.8333, 0.5001], ["Si", 0.6667, 1.0, 0.5001], ["Si", 0.8333, 0.3333, 0.5001], ["Si", 0.0, 0.6667, 0.5001], ["Si", 0.0, 0.1667, 0.5001], ["C", 0.1667, 0.6667, 0.486], ["C", 0.3333, 0.0, 0.486], ["C", 0.1667, 0.1667, 0.486], ["C", 0.3333, 0.5, 0.486], ["C", 0.5, 0.8333, 0.486], ["C", 0.5, 0.3333, 0.486], ["C", 0.6667, 0.6667, 0.486], ["C", 0.8333, 0.0, 0.486], ["C", 0.6667, 0.1667, 0.486], ["C", 0.8333, 0.5, 0.486], ["C", 0.0, 0.8333, 0.486], ["C", 0.0, 0.3333, 0.486], ["Si", 0.1667, 0.6667, 0.4438], ["Si", 0.3333, 0.0, 0.4438], ["Si", 0.1667, 0.1667, 0.4438], ["Si", 0.3333, 0.5, 0.4438], ["Si", 0.5, 0.8333, 0.4438], ["Si", 0.5, 0.3333, 0.4438], ["Si", 0.6667, 0.6667, 0.4438], ["Si", 0.8333, 0.0, 0.4438], ["Si", 0.6667, 0.1667, 0.4438], ["Si", 0.8333, 0.5, 0.4438], ["Si", 0.0, 0.8333, 0.4438], ["Si", 0.0, 0.3333, 0.4438], ["C", 1.0, 0.5, 0.4299], ["C", 0.1667, 0.8333, 0.4299], ["C", 0.0, 0.0, 0.4299], ["C", 0.1667, 0.3333, 0.4299], ["C", 0.3333, 0.6667, 0.4299], ["C", 0.3333, 0.1667, 0.4299], ["C", 0.5, 0.5, 0.4299], ["C", 0.6667, 0.8333, 0.4299], ["C", 0.5, 1.0, 0.4299], ["C", 0.6667, 0.3333, 0.4299], ["C", 0.8333, 0.6667, 0.4299], ["C", 0.8333, 0.1667, 0.4299], ["Si", 1.0, 0.5, 0.3875], ["Si", 0.1667, 0.8333, 0.3875], ["Si", 0.0, 0.0, 0.3875], ["Si", 0.1667, 0.3333, 0.3875], ["Si", 0.3333, 0.6667, 0.3875], ["Si", 0.3333, 0.1667, 0.3875], ["Si", 0.5, 0.5, 0.3875], ["Si", 0.6667, 0.8333, 0.3875], ["Si", 0.5, 1.0, 0.3875], ["Si", 0.6667, 0.3333, 0.3875], ["Si", 0.8333, 0.6667, 0.3875], ["Si", 0.8333, 0.1667, 0.3875], ["C", 0.1667, 0.6667, 0.3734], ["C", 0.3333, 0.0, 0.3734], ["C", 0.1667, 0.1667, 0.3734], ["C", 0.3333, 0.5, 0.3734], ["C", 0.5, 0.8333, 0.3734], ["C", 0.5, 0.3333, 0.3734], ["C", 0.6667, 0.6667, 0.3734], ["C", 0.8333, 0.0, 0.3734], ["C", 0.6667, 0.1667, 0.3734], ["C", 0.8333, 0.5, 0.3734], ["C", 0.0, 0.8333, 0.3734], ["C", 0.0, 0.3333, 0.3734], ["H", 0.1667, 0.6667, 0.3495], ["H", 0.3333, 0.0, 0.3495], ["H", 0.1667, 0.1667, 0.3495], ["H", 0.3333, 0.5, 0.3495], ["H", 0.5, 0.8333, 0.3495], ["H", 0.5, 0.3333, 0.3495], ["H", 0.6667, 0.6667, 0.3495], ["H", 0.8333, 0.0, 0.3495], ["H", 0.6667, 0.1667, 0.3495], ["H", 0.8333, 0.5, 0.3495], ["H", 0.0, 0.8333, 0.3495], ["H", 0.0, 0.3333, 0.3495], ["Si", 0.0055, 0.4994, 0.0002], ["Si", 0.1635, 0.8324, 0.9965], ["Si", 0.0024, 0.0026, 0.0026], ["Si", 0.1698, 0.3394, 0.0012], ["Si", 0.3418, 0.6742, 0.9974], ["Si", 0.3373, 0.1704, 0.001], ["Si", 0.506, 0.5088, 0.9992], ["Si", 0.6738, 0.836, 0.0008], ["Si", 0.5007, 0.0032, 0.999], ["Si", 0.6695, 0.3352, 0.0018], ["Si", 0.8365, 0.6652, 0.0003], ["Si", 0.8355, 0.1669, 0.0021], ["C", 0.1714, 0.6703, 0.0122], ["C", 0.3303, 0.9986, 0.0133], ["C", 0.1706, 0.1712, 0.0137], ["C", 0.337, 0.5058, 0.0134], ["C", 0.5043, 0.8374, 0.0132], ["C", 0.5025, 0.3382, 0.0143], ["C", 0.6725, 0.6689, 0.0146], ["C", 0.8372, 0.0025, 0.0161], ["C", 0.6682, 0.1673, 0.0146], ["C", 0.8384, 0.5001, 0.0143], ["C", 0.0021, 0.8346, 0.0136], ["C", 0.0021, 0.3346, 0.0149], ["Si", 0.1682, 0.6681, 0.0554], ["Si", 0.3321, 0.9987, 0.0558], ["Si", 0.1677, 0.1677, 0.0566], ["Si", 0.3343, 0.5018, 0.0559], ["Si", 0.5002, 0.8339, 0.0557], ["Si", 0.5003, 0.3344, 0.0564], ["Si", 0.6677, 0.6669, 0.0564], ["Si", 0.8335, 0.9999, 0.0573], ["Si", 0.6664, 0.1662, 0.0566], ["Si", 0.8342, 0.4999, 0.0565], ["Si", 0.0006, 0.8333, 0.0562], ["Si", 0.0002, 0.334, 0.0569], ["C", 0.1667, 0.5, 0.0702], ["C", 0.3333, 0.8333, 0.0702], ["C", 0.1667, 1.0, 0.0702], ["C", 0.3333, 0.3333, 0.0702], ["C", 0.5, 0.6667, 0.0702], ["C", 0.5, 0.1667, 0.0702], ["C", 0.6667, 0.5, 0.0702], ["C", 0.8333, 0.8333, 0.0702], ["C", 0.6667, 1.0, 0.0702], ["C", 0.8333, 0.3333, 0.0702], ["C", 0.0, 0.6667, 0.0702], ["C", 0.0, 0.1667, 0.0702], ["Si", 0.1667, 0.5, 0.1126], ["Si", 0.3333, 0.8333, 0.1126], ["Si", 0.1667, 1.0, 0.1126], ["Si", 0.3333, 0.3333, 0.1126], ["Si", 0.5, 0.6667, 0.1126], ["Si", 0.5, 0.1667, 0.1126], ["Si", 0.6667, 0.5, 0.1126], ["Si", 0.8333, 0.8333, 0.1126], ["Si", 0.6667, 1.0, 0.1126], ["Si", 0.8333, 0.3333, 0.1126], ["Si", 0.0, 0.6667, 0.1126], ["Si", 0.0, 0.1667, 0.1126], ["C", 0.1667, 0.6667, 0.1267], ["C", 0.3333, 0.0, 0.1267], ["C", 0.1667, 0.1667, 0.1267], ["C", 0.3333, 0.5, 0.1267], ["C", 0.5, 0.8333, 0.1267], ["C", 0.5, 0.3333, 0.1267], ["C", 0.6667, 0.6667, 0.1267], ["C", 0.8333, 0.0, 0.1267], ["C", 0.6667, 0.1667, 0.1267], ["C", 0.8333, 0.5, 0.1267], ["C", 0.0, 0.8333, 0.1267], ["C", 0.0, 0.3333, 0.1267], ["Si", 0.1667, 0.6667, 0.1689], ["Si", 0.3333, 0.0, 0.1689], ["Si", 0.1667, 0.1667, 0.1689], ["Si", 0.3333, 0.5, 0.1689], ["Si", 0.5, 0.8333, 0.1689], ["Si", 0.5, 0.3333, 0.1689], ["Si", 0.6667, 0.6667, 0.1689], ["Si", 0.8333, 0.0, 0.1689], ["Si", 0.6667, 0.1667, 0.1689], ["Si", 0.8333, 0.5, 0.1689], ["Si", 0.0, 0.8333, 0.1689], ["Si", 0.0, 0.3333, 0.1689], ["C", 1.0, 0.5, 0.1828], ["C", 0.1667, 0.8333, 0.1828], ["C", 0.0, 0.0, 0.1828], ["C", 0.1667, 0.3333, 0.1828], ["C", 0.3333, 0.6667, 0.1828], ["C", 0.3333, 0.1667, 0.1828], ["C", 0.5, 0.5, 0.1828], ["C", 0.6667, 0.8333, 0.1828], ["C", 0.5, 1.0, 0.1828], ["C", 0.6667, 0.3333, 0.1828], ["C", 0.8333, 0.6667, 0.1828], ["C", 0.8333, 0.1667, 0.1828], ["Si", 1.0, 0.5, 0.2252], ["Si", 0.1667, 0.8333, 0.2252], ["Si", 0.0, 0.0, 0.2252], ["Si", 0.1667, 0.3333, 0.2252], ["Si", 0.3333, 0.6667, 0.2252], ["Si", 0.3333, 0.1667, 0.2252], ["Si", 0.5, 0.5, 0.2252], ["Si", 0.6667, 0.8333, 0.2252], ["Si", 0.5, 1.0, 0.2252], ["Si", 0.6667, 0.3333, 0.2252], ["Si", 0.8333, 0.6667, 0.2252], ["Si", 0.8333, 0.1667, 0.2252], ["C", 0.1667, 0.6667, 0.2393], ["C", 0.3333, 0.0, 0.2393], ["C", 0.1667, 0.1667, 0.2393], ["C", 0.3333, 0.5, 0.2393], ["C", 0.5, 0.8333, 0.2393], ["C", 0.5, 0.3333, 0.2393], ["C", 0.6667, 0.6667, 0.2393], ["C", 0.8333, 0.0, 0.2393], ["C", 0.6667, 0.1667, 0.2393], ["C", 0.8333, 0.5, 0.2393], ["C", 0.0, 0.8333, 0.2393], ["C", 0.0, 0.3333, 0.2393], ["H", 0.1667, 0.6667, 0.2632], ["H", 0.3333, 0.0, 0.2632], ["H", 0.1667, 0.1667, 0.2632], ["H", 0.3333, 0.5, 0.2632], ["H", 0.5, 0.8333, 0.2632], ["H", 0.5, 0.3333, 0.2632], ["H", 0.6667, 0.6667, 0.2632], ["H", 0.8333, 0.0, 0.2632], ["H", 0.6667, 0.1667, 0.2632], ["H", 0.8333, 0.5, 0.2632], ["H", 0.0, 0.8333, 0.2632], ["H", 0.0, 0.3333, 0.2632], ["O", 0.8713, 0.0184, 0.9172], ["Zr", 0.624, 0.4371, 0.6827], ["Zr", 0.5427, 0.5514, 0.866], ["Zr", 0.8026, 0.6683, 0.7868], ["Si", 0.1628, 0.9941, 0.6661], ["O", 0.5257, 0.0147, 0.651], ["O", 0.3926, 0.6174, 0.7563], ["N", 0.9061, 0.5627, 0.9115], ["O", 0.2045, 0.6963, 0.904], ["O", 0.9401, 0.5941, 0.7691], ["O", 0.3121, 0.664, 0.6497], ["Si", 0.1167, 0.6765, 0.7675], ["O", 0.4094, 0.3377, 0.8042], ["O", 0.9285, 0.0842, 0.7691], ["Zr", 0.2689, 0.197, 0.7226], ["Si", 0.2598, 0.6279, 0.8262], ["Si", 0.2724, 0.2692, 0.8279], ["O", 0.4491, 0.3555, 0.7073], ["O", 0.848, 0.1545, 0.9655], ["Zr", 0.3816, 0.1944, 0.8802], ["O", 0.6374, 0.7058, 0.792], ["N", 0.6995, 0.8505, 0.9634], ["O", 0.6792, 0.6505, 0.7007], ["N", 0.1137, 0.3903, 0.9064], ["N", 0.5905, 0.3756, 0.8687], ["Si", 0.5981, 0.6891, 0.672], ["N", 0.9041, 0.6129, 0.7023], ["O", 0.36, 0.6921, 0.9601], ["N", 0.8532, 0.4087, 0.8554], ["O", 0.1436, 0.3507, 0.6509], ["N", 0.7138, 0.8365, 0.6512], ["Zr", 0.9647, 0.2856, 0.8407], ["N", 0.6664, 0.2883, 0.7076], ["Si", 0.9778, 0.9608, 0.7674], ["N", 0.3192, 0.3636, 0.8607], ["N", 0.0218, 0.0252, 0.6509], ["O", 0.9393, 0.3081, 0.797], ["O", 0.7569, 0.178, 0.897], ["O", 0.9583, 0.3418, 0.7003], ["O", 0.5023, 0.739, 0.6916], ["Si", 0.5043, 0.1814, 0.9511], ["O", 0.5293, 0.8647, 0.9119], ["Zr", 0.6947, 0.1419, 0.6772], ["Si", 0.981, 0.6366, 0.945], ["Si", 0.7142, 0.4202, 0.8391], ["N", 0.4475, 0.1871, 0.7609], ["O", 0.9106, 0.0759, 0.8558], ["N", 0.2474, 0.1022, 0.8406], ["O", 0.9952, 0.012, 0.9651], ["Zr", 0.5446, 0.6924, 0.9313], ["N", 0.4282, 0.5109, 0.9058], ["O", 0.3555, 0.7774, 0.8447], ["Zr", 0.3465, 0.8533, 0.9285], ["Zr", 0.263, 0.0056, 0.7888], ["O", 0.6495, 0.4769, 0.7671], ["O", 0.165, 0.3456, 0.7564], ["O", 0.5319, 0.2338, 0.9167], ["Si", 0.3318, 0.6698, 0.6853], ["O", 0.74, 0.5831, 0.8317], ["O", 0.4834, 0.0144, 0.7233], ["O", 0.6644, 0.3249, 0.6495], ["O", 0.6204, 0.9929, 0.8459], ["Si", 0.8397, 0.0068, 0.9516], ["Zr", 0.7228, 0.9843, 0.8837], ["Si", 0.2409, 0.5059, 0.7402], ["Zr", 0.7442, 0.3548, 0.8985], ["O", 0.2757, 0.7685, 0.7014], ["N", 0.1263, 0.8238, 0.6531], ["O", 0.1168, 0.5516, 0.7461], ["O", 0.6516, 0.3203, 0.9653], ["O", 0.16, 0.3486, 0.9645], ["N", 0.1197, 0.2495, 0.8146], ["O", 0.6628, 0.7455, 0.8869], ["Si", 0.5392, 0.3313, 0.7848], ["O", 0.9248, 0.8788, 0.6936], ["O", 0.7318, 0.2401, 0.7564], ["N", 0.2322, 0.0072, 0.7023], ["N", 0.5228, 0.5291, 0.6532], ["O", 0.3516, 0.1754, 0.9637], ["O", 0.3781, 0.584, 0.8145], ["Si", 0.8498, 0.7374, 0.7141], ["O", 0.4163, 0.0153, 0.815], ["O", 0.306, 0.1328, 0.6497], ["N", 0.1358, 0.8126, 0.9563], ["N", 0.0152, 0.4999, 0.9606], ["Si", 0.3016, 0.9101, 0.7198], ["N", 0.2249, 0.8492, 0.7556], ["Zr", 0.8703, 0.4168, 0.7307], ["O", 0.239, 0.2142, 0.9092], ["Si", 0.4845, 0.6901, 0.7868], ["O", 0.639, 0.3139, 0.8109], ["O", 0.8528, 0.6476, 0.9643], ["O", 0.0538, 0.773, 0.8505], ["Si", 0.091, 0.415, 0.9415], ["O", 0.5172, 0.5399, 0.9639], ["Si", 0.2599, 0.3753, 0.8967], ["Zr", 0.1242, 0.9996, 0.927], ["O", 0.3013, 0.0027, 0.9073], ["N", 0.2476, 0.502, 0.7024], ["O", 0.9991, 0.5307, 0.6501], ["Si", 0.5779, 0.1787, 0.7384], ["O", 0.1528, 0.0751, 0.7598], ["N", 0.4891, 0.0225, 0.9614], ["O", 0.0183, 0.9135, 0.8929], ["O", 0.4994, 0.8462, 0.7936], ["Si", 0.865, 0.9611, 0.6717], ["Si", 0.4818, 0.916, 0.8248], ["Si", 0.9773, 0.659, 0.6654], ["O", 0.1793, 0.6624, 0.7996], ["Si", 0.1068, 0.3467, 0.6863], ["O", 0.1386, 0.5068, 0.8477], ["Si", 0.039, 0.2464, 0.7821], ["Zr", 0.03, 0.9489, 0.8465], ["N", 0.9986, 0.8902, 0.8007], ["Zr", 0.0466, 0.618, 0.8741], ["O", 0.7956, 0.0361, 0.6926], ["O", 0.8332, 0.6476, 0.6483], ["O", 0.1172, 0.2131, 0.7011], ["O", 0.8398, 0.192, 0.646], ["N", 0.8701, 0.8056, 0.7486]]}, "structure_after_r2scan": {"lattice_angstrom": [[9.228, 5.328, 0.0], [-9.228, 5.328, 0.0], [0.0, 0.0, 44.725]], "sites_fractional": [["Si", 0.9965, 0.5016, 0.6125], ["Si", 0.1581, 0.8284, 0.6135], ["Si", 0.0016, 0.0047, 0.6123], ["Si", 0.1604, 0.3345, 0.6142], ["Si", 0.3283, 0.665, 0.6136], ["Si", 0.327, 0.1608, 0.6132], ["Si", 0.4995, 0.5028, 0.6146], ["Si", 0.6737, 0.8333, 0.6132], ["Si", 0.5021, 0.9996, 0.614], ["Si", 0.6635, 0.3301, 0.6122], ["Si", 0.829, 0.6633, 0.6107], ["Si", 0.8322, 0.1706, 0.6101], ["C", 0.1643, 0.6666, 0.5989], ["C", 0.331, 0.9953, 0.6], ["C", 0.1668, 0.1709, 0.5988], ["C", 0.3304, 0.4993, 0.6003], ["C", 0.5005, 0.831, 0.6007], ["C", 0.4954, 0.3316, 0.6005], ["C", 0.6644, 0.6648, 0.5979], ["C", 0.834, 0.0024, 0.5985], ["C", 0.6629, 0.1652, 0.5976], ["C", 0.8297, 0.497, 0.5978], ["C", 0.9964, 0.8336, 0.5981], ["C", 0.9996, 0.3373, 0.5982], ["Si", 0.1663, 0.6669, 0.5566], ["Si", 0.3329, 0.9986, 0.5571], ["Si", 0.167, 0.168, 0.5567], ["Si", 0.3328, 0.4995, 0.5573], ["Si", 0.5001, 0.8327, 0.5573], ["Si", 0.4987, 0.333, 0.5572], ["Si", 0.666, 0.6661, 0.5563], ["Si", 0.8334, 0.9998, 0.5563], ["Si", 0.6655, 0.1662, 0.5561], ["Si", 0.8327, 0.4989, 0.5561], ["Si", 0.9994, 0.8335, 0.5563], ["Si", 0.0005, 0.3348, 0.5563], ["C", 0.1667, 0.5, 0.5425], ["C", 0.3333, 0.8333, 0.5425], ["C", 0.1667, 1.0, 0.5425], ["C", 0.3333, 0.3333, 0.5425], ["C", 0.5, 0.6667, 0.5425], ["C", 0.5, 0.1667, 0.5425], ["C", 0.6667, 0.5, 0.5425], ["C", 0.8333, 0.8333, 0.5425], ["C", 0.6667, 1.0, 0.5425], ["C", 0.8333, 0.3333, 0.5425], ["C", 0.0, 0.6667, 0.5425], ["C", 0.0, 0.1667, 0.5425], ["Si", 0.1667, 0.5, 0.5001], ["Si", 0.3333, 0.8333, 0.5001], ["Si", 0.1667, 1.0, 0.5001], ["Si", 0.3333, 0.3333, 0.5001], ["Si", 0.5, 0.6667, 0.5001], ["Si", 0.5, 0.1667, 0.5001], ["Si", 0.6667, 0.5, 0.5001], ["Si", 0.8333, 0.8333, 0.5001], ["Si", 0.6667, 1.0, 0.5001], ["Si", 0.8333, 0.3333, 0.5001], ["Si", 0.0, 0.6667, 0.5001], ["Si", 0.0, 0.1667, 0.5001], ["C", 0.1667, 0.6667, 0.486], ["C", 0.3333, 0.0, 0.486], ["C", 0.1667, 0.1667, 0.486], ["C", 0.3333, 0.5, 0.486], ["C", 0.5, 0.8333, 0.486], ["C", 0.5, 0.3333, 0.486], ["C", 0.6667, 0.6667, 0.486], ["C", 0.8333, 0.0, 0.486], ["C", 0.6667, 0.1667, 0.486], ["C", 0.8333, 0.5, 0.486], ["C", 0.0, 0.8333, 0.486], ["C", 0.0, 0.3333, 0.486], ["Si", 0.1667, 0.6667, 0.4438], ["Si", 0.3333, 0.0, 0.4438], ["Si", 0.1667, 0.1667, 0.4438], ["Si", 0.3333, 0.5, 0.4438], ["Si", 0.5, 0.8333, 0.4438], ["Si", 0.5, 0.3333, 0.4438], ["Si", 0.6667, 0.6667, 0.4438], ["Si", 0.8333, 0.0, 0.4438], ["Si", 0.6667, 0.1667, 0.4438], ["Si", 0.8333, 0.5, 0.4438], ["Si", 0.0, 0.8333, 0.4438], ["Si", 0.0, 0.3333, 0.4438], ["C", 1.0, 0.5, 0.4299], ["C", 0.1667, 0.8333, 0.4299], ["C", 0.0, 0.0, 0.4299], ["C", 0.1667, 0.3333, 0.4299], ["C", 0.3333, 0.6667, 0.4299], ["C", 0.3333, 0.1667, 0.4299], ["C", 0.5, 0.5, 0.4299], ["C", 0.6667, 0.8333, 0.4299], ["C", 0.5, 1.0, 0.4299], ["C", 0.6667, 0.3333, 0.4299], ["C", 0.8333, 0.6667, 0.4299], ["C", 0.8333, 0.1667, 0.4299], ["Si", 1.0, 0.5, 0.3875], ["Si", 0.1667, 0.8333, 0.3875], ["Si", 0.0, 0.0, 0.3875], ["Si", 0.1667, 0.3333, 0.3875], ["Si", 0.3333, 0.6667, 0.3875], ["Si", 0.3333, 0.1667, 0.3875], ["Si", 0.5, 0.5, 0.3875], ["Si", 0.6667, 0.8333, 0.3875], ["Si", 0.5, 1.0, 0.3875], ["Si", 0.6667, 0.3333, 0.3875], ["Si", 0.8333, 0.6667, 0.3875], ["Si", 0.8333, 0.1667, 0.3875], ["C", 0.1667, 0.6667, 0.3734], ["C", 0.3333, 0.0, 0.3734], ["C", 0.1667, 0.1667, 0.3734], ["C", 0.3333, 0.5, 0.3734], ["C", 0.5, 0.8333, 0.3734], ["C", 0.5, 0.3333, 0.3734], ["C", 0.6667, 0.6667, 0.3734], ["C", 0.8333, 0.0, 0.3734], ["C", 0.6667, 0.1667, 0.3734], ["C", 0.8333, 0.5, 0.3734], ["C", 0.0, 0.8333, 0.3734], ["C", 0.0, 0.3333, 0.3734], ["H", 0.1667, 0.6667, 0.3495], ["H", 0.3333, 0.0, 0.3495], ["H", 0.1667, 0.1667, 0.3495], ["H", 0.3333, 0.5, 0.3495], ["H", 0.5, 0.8333, 0.3495], ["H", 0.5, 0.3333, 0.3495], ["H", 0.6667, 0.6667, 0.3495], ["H", 0.8333, 0.0, 0.3495], ["H", 0.6667, 0.1667, 0.3495], ["H", 0.8333, 0.5, 0.3495], ["H", 0.0, 0.8333, 0.3495], ["H", 0.0, 0.3333, 0.3495], ["Si", 0.004, 0.4963, 0.0001], ["Si", 0.1613, 0.8289, 0.9964], ["Si", 0.0004, 0.0002, 0.002], ["Si", 0.1689, 0.3368, 0.0009], ["Si", 0.3402, 0.6709, 0.9978], ["Si", 0.337, 0.1679, 0.0003], ["Si", 0.5045, 0.5051, 0.9992], ["Si", 0.6719, 0.8335, 0.0004], ["Si", 0.4994, 0.0001, 0.9989], ["Si", 0.6681, 0.3326, 0.0013], ["Si", 0.8346, 0.6626, 0.9999], ["Si", 0.8343, 0.165, 0.0019], ["C", 0.1698, 0.6676, 0.0122], ["C", 0.3293, 0.9965, 0.0131], ["C", 0.1697, 0.1686, 0.0131], ["C", 0.3359, 0.5029, 0.0133], ["C", 0.503, 0.8347, 0.0132], ["C", 0.5016, 0.3357, 0.014], ["C", 0.671, 0.6664, 0.0143], ["C", 0.8359, 0.0006, 0.0158], ["C", 0.6675, 0.1656, 0.0143], ["C", 0.8366, 0.4976, 0.014], ["C", 0.0003, 0.8326, 0.0133], ["C", 0.0012, 0.3319, 0.0148], ["Si", 0.1679, 0.6676, 0.0554], ["Si", 0.3316, 0.9982, 0.0556], ["Si", 0.1676, 0.1671, 0.0563], ["Si", 0.334, 0.5012, 0.0559], ["Si", 0.5001, 0.8335, 0.0557], ["Si", 0.5002, 0.334, 0.0562], ["Si", 0.6676, 0.6665, 0.0562], ["Si", 0.8333, 0.9996, 0.0571], ["Si", 0.6665, 0.1659, 0.0564], ["Si", 0.8337, 0.4992, 0.0563], ["Si", 0.0002, 0.833, 0.056], ["Si", 1.0, 0.3334, 0.0567], ["C", 0.1667, 0.5, 0.0702], ["C", 0.3333, 0.8333, 0.0702], ["C", 0.1667, 1.0, 0.0702], ["C", 0.3333, 0.3333, 0.0702], ["C", 0.5, 0.6667, 0.0702], ["C", 0.5, 0.1667, 0.0702], ["C", 0.6667, 0.5, 0.0702], ["C", 0.8333, 0.8333, 0.0702], ["C", 0.6667, 1.0, 0.0702], ["C", 0.8333, 0.3333, 0.0702], ["C", 0.0, 0.6667, 0.0702], ["C", 0.0, 0.1667, 0.0702], ["Si", 0.1667, 0.5, 0.1126], ["Si", 0.3333, 0.8333, 0.1126], ["Si", 0.1667, 1.0, 0.1126], ["Si", 0.3333, 0.3333, 0.1126], ["Si", 0.5, 0.6667, 0.1126], ["Si", 0.5, 0.1667, 0.1126], ["Si", 0.6667, 0.5, 0.1126], ["Si", 0.8333, 0.8333, 0.1126], ["Si", 0.6667, 1.0, 0.1126], ["Si", 0.8333, 0.3333, 0.1126], ["Si", 0.0, 0.6667, 0.1126], ["Si", 0.0, 0.1667, 0.1126], ["C", 0.1667, 0.6667, 0.1267], ["C", 0.3333, 0.0, 0.1267], ["C", 0.1667, 0.1667, 0.1267], ["C", 0.3333, 0.5, 0.1267], ["C", 0.5, 0.8333, 0.1267], ["C", 0.5, 0.3333, 0.1267], ["C", 0.6667, 0.6667, 0.1267], ["C", 0.8333, 0.0, 0.1267], ["C", 0.6667, 0.1667, 0.1267], ["C", 0.8333, 0.5, 0.1267], ["C", 0.0, 0.8333, 0.1267], ["C", 0.0, 0.3333, 0.1267], ["Si", 0.1667, 0.6667, 0.1689], ["Si", 0.3333, 0.0, 0.1689], ["Si", 0.1667, 0.1667, 0.1689], ["Si", 0.3333, 0.5, 0.1689], ["Si", 0.5, 0.8333, 0.1689], ["Si", 0.5, 0.3333, 0.1689], ["Si", 0.6667, 0.6667, 0.1689], ["Si", 0.8333, 0.0, 0.1689], ["Si", 0.6667, 0.1667, 0.1689], ["Si", 0.8333, 0.5, 0.1689], ["Si", 0.0, 0.8333, 0.1689], ["Si", 0.0, 0.3333, 0.1689], ["C", 1.0, 0.5, 0.1828], ["C", 0.1667, 0.8333, 0.1828], ["C", 0.0, 0.0, 0.1828], ["C", 0.1667, 0.3333, 0.1828], ["C", 0.3333, 0.6667, 0.1828], ["C", 0.3333, 0.1667, 0.1828], ["C", 0.5, 0.5, 0.1828], ["C", 0.6667, 0.8333, 0.1828], ["C", 0.5, 1.0, 0.1828], ["C", 0.6667, 0.3333, 0.1828], ["C", 0.8333, 0.6667, 0.1828], ["C", 0.8333, 0.1667, 0.1828], ["Si", 1.0, 0.5, 0.2252], ["Si", 0.1667, 0.8333, 0.2252], ["Si", 0.0, 0.0, 0.2252], ["Si", 0.1667, 0.3333, 0.2252], ["Si", 0.3333, 0.6667, 0.2252], ["Si", 0.3333, 0.1667, 0.2252], ["Si", 0.5, 0.5, 0.2252], ["Si", 0.6667, 0.8333, 0.2252], ["Si", 0.5, 1.0, 0.2252], ["Si", 0.6667, 0.3333, 0.2252], ["Si", 0.8333, 0.6667, 0.2252], ["Si", 0.8333, 0.1667, 0.2252], ["C", 0.1667, 0.6667, 0.2393], ["C", 0.3333, 0.0, 0.2393], ["C", 0.1667, 0.1667, 0.2393], ["C", 0.3333, 0.5, 0.2393], ["C", 0.5, 0.8333, 0.2393], ["C", 0.5, 0.3333, 0.2393], ["C", 0.6667, 0.6667, 0.2393], ["C", 0.8333, 0.0, 0.2393], ["C", 0.6667, 0.1667, 0.2393], ["C", 0.8333, 0.5, 0.2393], ["C", 0.0, 0.8333, 0.2393], ["C", 0.0, 0.3333, 0.2393], ["H", 0.1667, 0.6667, 0.2632], ["H", 0.3333, 0.0, 0.2632], ["H", 0.1667, 0.1667, 0.2632], ["H", 0.3333, 0.5, 0.2632], ["H", 0.5, 0.8333, 0.2632], ["H", 0.5, 0.3333, 0.2632], ["H", 0.6667, 0.6667, 0.2632], ["H", 0.8333, 0.0, 0.2632], ["H", 0.6667, 0.1667, 0.2632], ["H", 0.8333, 0.5, 0.2632], ["H", 0.0, 0.8333, 0.2632], ["H", 0.0, 0.3333, 0.2632], ["O", 0.8595, 0.0177, 0.9164], ["Zr", 0.6164, 0.4286, 0.6823], ["Zr", 0.5276, 0.5402, 0.8662], ["Zr", 0.7887, 0.6578, 0.7864], ["Si", 0.1575, 0.9865, 0.6661], ["O", 0.5255, 0.0112, 0.6505], ["O", 0.3703, 0.5916, 0.757], ["N", 0.9028, 0.5526, 0.9113], ["O", 0.2011, 0.6867, 0.9048], ["O", 0.9259, 0.5819, 0.7686], ["O", 0.3078, 0.6572, 0.65], ["Si", 0.1033, 0.666, 0.7673], ["O", 0.3833, 0.3122, 0.8028], ["O", 0.911, 0.0673, 0.7711], ["Zr", 0.2626, 0.1863, 0.7224], ["Si", 0.2391, 0.601, 0.8257], ["Si", 0.2536, 0.2544, 0.8285], ["O", 0.4403, 0.3461, 0.7066], ["O", 0.8455, 0.1525, 0.9649], ["Zr", 0.3734, 0.181, 0.8797], ["O", 0.624, 0.6966, 0.789], ["N", 0.6951, 0.847, 0.9628], ["O", 0.6744, 0.6429, 0.7003], ["N", 0.0982, 0.3717, 0.9064], ["N", 0.5818, 0.3701, 0.8696], ["Si", 0.5924, 0.6819, 0.6721], ["N", 0.8982, 0.6054, 0.7017], ["O", 0.3583, 0.6868, 0.9603], ["N", 0.8462, 0.4169, 0.8546], ["O", 0.139, 0.3424, 0.6506], ["N", 0.7085, 0.8293, 0.6511], ["Zr", 0.9362, 0.2645, 0.8451], ["N", 0.6562, 0.2798, 0.7073], ["Si", 0.9683, 0.9516, 0.7679], ["N", 0.3101, 0.3493, 0.8612], ["N", 0.0163, 0.0175, 0.6508], ["O", 0.8992, 0.2734, 0.8021], ["O", 0.7757, 0.1808, 0.8839], ["O", 0.9486, 0.3317, 0.699], ["O", 0.4947, 0.7276, 0.6921], ["Si", 0.5047, 0.1745, 0.9505], ["O", 0.5242, 0.857, 0.9114], ["Zr", 0.6924, 0.1362, 0.6772], ["Si", 0.9763, 0.6288, 0.945], ["Si", 0.7014, 0.4186, 0.8395], ["N", 0.4396, 0.177, 0.7605], ["O", 0.8912, 0.0363, 0.8544], ["N", 0.2338, 0.0889, 0.8407], ["O", 0.9904, 0.0079, 0.9641], ["Zr", 0.5369, 0.6814, 0.9323], ["N", 0.4117, 0.5063, 0.9055], ["O", 0.3232, 0.7543, 0.8434], ["Zr", 0.3436, 0.8448, 0.9289], ["Zr", 0.2529, 0.0025, 0.7898], ["O", 0.6348, 0.4652, 0.7675], ["O", 0.1227, 0.3345, 0.7582], ["O", 0.5343, 0.2137, 0.9152], ["Si", 0.3243, 0.6596, 0.6858], ["O", 0.7181, 0.5769, 0.8313], ["O", 0.4753, 0.0045, 0.7239], ["O", 0.6605, 0.321, 0.6491], ["O", 0.5959, 0.9508, 0.8454], ["Si", 0.8346, 0.0033, 0.9511], ["Zr", 0.7118, 0.9596, 0.8821], ["Si", 0.2169, 0.4893, 0.7406], ["Zr", 0.7448, 0.3474, 0.8971], ["O", 0.2703, 0.7609, 0.7017], ["N", 0.1215, 0.8177, 0.6527], ["O", 0.1046, 0.552, 0.7428], ["O", 0.6497, 0.3154, 0.9646], ["O", 0.1596, 0.3461, 0.9642], ["N", 0.1014, 0.2409, 0.8167], ["O", 0.6554, 0.731, 0.888], ["Si", 0.5246, 0.3194, 0.7851], ["O", 0.92, 0.871, 0.6936], ["O", 0.7271, 0.2316, 0.7553], ["N", 0.2267, 0.9979, 0.7023], ["N", 0.5194, 0.5237, 0.6527], ["O", 0.3533, 0.1713, 0.9628], ["O", 0.3686, 0.5681, 0.8158], ["Si", 0.8447, 0.7294, 0.714], ["O", 0.4037, 0.0007, 0.8154], ["O", 0.2993, 0.1257, 0.6495], ["N", 0.1323, 0.8062, 0.956], ["N", 0.0117, 0.4944, 0.9605], ["Si", 0.2938, 0.9, 0.7208], ["N", 0.2142, 0.8408, 0.7566], ["Zr", 0.8642, 0.4088, 0.7299], ["O", 0.2329, 0.2028, 0.9093], ["Si", 0.4662, 0.6711, 0.7866], ["O", 0.6228, 0.3064, 0.8121], ["O", 0.8497, 0.6436, 0.9637], ["O", 0.0398, 0.7569, 0.8496], ["Si", 0.0845, 0.4067, 0.9414], ["O", 0.5153, 0.5315, 0.9636], ["Si", 0.2484, 0.3618, 0.8971], ["Zr", 0.12, 0.9875, 0.9274], ["O", 0.296, 0.9919, 0.9065], ["N", 0.2365, 0.4902, 0.7027], ["O", 0.9947, 0.5253, 0.6495], ["Si", 0.5707, 0.1697, 0.7384], ["O", 0.1417, 0.0676, 0.7595], ["N", 0.4881, 0.016, 0.9611], ["O", 0.0079, 0.8961, 0.8947], ["O", 0.4719, 0.8231, 0.7928], ["Si", 0.86, 0.9531, 0.6716], ["Si", 0.4573, 0.8909, 0.8245], ["Si", 0.9728, 0.6529, 0.6652], ["O", 0.1592, 0.6248, 0.7976], ["Si", 0.0991, 0.3362, 0.6858], ["O", 0.1204, 0.4858, 0.8483], ["Si", 0.0096, 0.2288, 0.7855], ["Zr", 0.0168, 0.9333, 0.8469], ["N", 0.9931, 0.8794, 0.8005], ["Zr", 0.0459, 0.6132, 0.874], ["O", 0.7916, 0.0291, 0.6924], ["O", 0.8309, 0.6435, 0.6477], ["O", 0.1108, 0.2042, 0.7012], ["O", 0.8365, 0.1864, 0.6458], ["N", 0.8636, 0.7963, 0.7485]]}, "definitions": "The barrier for holes is the channel's valence edge less the insulator's, and that for electrons is the insulator's conduction edge less the channel's. By our own rule, the glass's valence edge passes over one filled level for every 20 anions, which in oxides usually puts it 0.2 to 0.7 eV under the highest, and with nitrogen can put it further. Its conduction edge passes over up to as many empty levels that are spread over fewer than ten atoms.", "notes_on_the_results": {"known_limit": "Against 12 measured cases on GaN and SiC, ten of this method's conduction edges were within about 0.8 eV, as often high as low. MgO's was about 3 eV too low, and that of an oxide of Al and Ti 1.5 eV too high. So a change in the barrier for electrons between insulators was no better than predicting none. "}, "run_times": ["r²SCAN and HSE06 on the channel's crystal (8 atoms): 8 s on 16 vCPUs (Intel Xeon).", "melt, quench and vibrations of the glass with PET-MAD, 6 runs (115 atoms): 2,678 to 3,221 s each on 4 vCPUs (AMD EPYC).", "r²SCAN relaxation of the glass in the DFT code, 6 runs (115 atoms): 115 to 345 s each on 16 vCPUs (AMD EPYC).", "levels of the glass in the DFT code, once with HSE06 and twice with dielectric-dependent PBE0, 6 runs (115 atoms): 220 to 554 s each on 16 vCPUs (AMD EPYC, Intel Xeon).", "melt and quench of the insulator on the channel with PET-MAD, 10 runs (288 atoms): 676 to 1,697 s each on 16 vCPUs (AMD EPYC, Intel Xeon).", "r²SCAN relaxation of the stack in the DFT code, 10 runs (384 atoms): 185 to 578 s each on 16 vCPUs (AMD EPYC, Intel Xeon)."]}